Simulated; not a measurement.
{"formula": "LuIn2Sn", "space_group": "P4/mmm", "property": "optical response and colour of a metal", "method": {"name": "r²SCAN", "program": "dft", "known_error": "In our tests on 21 metals, its reflectance near 633 nm missed the measured one by 4 percentage points in the median, but by 19 to 28 in copper, TiN and AuAl₂, and in an earlier test by 38 in VN."}, "notes": ["The spectrum is that of independent particles, without local fields or spin–orbit coupling. The free electrons' damping isn't calculated, but taken as 0.1 eV. The transitions between bands are smeared by 0.1 eV, and their lifetimes, which would smooth peaks and dips, are left out.", "A reflectance is a flat surface's at normal incidence, and the colour is that of its mirror reflection in daylight. They and ε are means over polarisations. The film is free-standing and has that mean ε, and the sunlight is AM1.5G. The sphere is far smaller than the wavelength, and a value for a range is a mean over photon energy.", "The lowest plasmon is taken as the first energy at which ε₁ rises through zero with an ε₂ under 2, or under 5 if that zero is sharp. The strongest peak of energy loss can lie far higher. Over 8 eV ε₁ often grazes zero, so the plasmon can be many eV wide, and another zero could have counted. Its energy hasn't been tested against measurement.", "The remaining notes are on the crystal's structure and ground state.", "r²SCAN puts grey tin, the reference for Sn, about 0.1 eV per atom too far below white tin, the metal (against the real difference in Mehl et al., arXiv:2010.07168). So a metal's formation energy can be about 0.1 eV too high for each Sn atom, as our fit to measured intermetallics also finds, with a wide scatter. That changes its energy above the hull only where elemental Sn is a competing phase."], "structure": {"cell": {"a": 4.491, "c": 4.807}, "sites": [["Lu", "1a", 0, 0, 0], ["In", "2e", 0, 0.5, 0.5], ["Sn", "1c", 0.5, 0.5, 0]], "relaxed_in": "r²SCAN", "starting_structure": "a calculated one, made by putting other elements into a structure from the Materials Project or the Crystallography Open Database and relaxing it with the learned potential PET-OMat"}, "values": {"unscreened_plasma_energy_of_free_electrons_eV": 7.07, "least_unscreened_plasma_energy_over_polarisations_eV": 6.94, "polarisation_of_plasmon_and_onset": "none, as they are those of the mean ε", "lowest_plasmon_eV": 12.77, "interband_onset_eV": null, "reflectance_percent": {"450 nm": 71, "550 nm": 71, "633 nm": 70, "650 nm": 70}, "permittivity_at_633_nm": {"ε1": -15, "ε2": 26}, "interband_ε2": {"0.5 eV": 97, "0.75 eV": 71, "1 eV": 40, "1.25 eV": 28, "1.5 eV": 25, "2 eV": 25, "3 eV": 10, "5 eV": 5.7}, "plasmonic_quality_−ε1/ε2_at_633_nm": 0.56, "colour_CIELAB": {"L*": 87, "a*": -1, "b*": 0, "C*": 1}, "sunlight_absorbed_by_an_opaque_piece_percent": 25, "daylight_through_a_10_nm_film_percent": 16, "width_of_hyperbolic_range_eV": 0.0, "absorption_of_a_small_sphere_in_water_um2_per_um3": {"400 to 700 nm": 12, "700 to 1350 nm": 3.1}, "mean_interband_ε2_from_800_to_2500_nm": 49}, "ground_state": {"method": "r²SCAN", "program": "dft", "energy_above_hull_meV_per_atom": 26, "magnetic_order": "none"}, "notes_on_the_results": {"notes": ["The free electrons' plasma energy is 7.07 eV (6.9 across c and 7.3 along c). With the transitions between bands, the lowest plasmon lies at 12.77 eV, where the mean ε₁ rises through zero and ε₂, with the free electrons' part, is 0.25.", "The mean ε₂ of the transitions between bands is already over 1 at 0.3 eV, the lowest energy that is looked at, so no onset is given. A clear window, in which it stays under 1 just above the plasmon, is looked for only where the plasmon lies under 5 eV.", "At 633 nm, depending on the polarisation, it reflects 69% across c and 72% along c, a contrast of 4 points by the unrounded values.", "The absorption of a small sphere of it in water has no strong, clear peak between 0.5 and 5 eV, but rises to 71 μm² per μm³ by 5 eV. The sphere's plasmon needs ε₁ near −3.5 and a small ε₂."]}, "run_times": {"this_property": ["r²SCAN single point with independent-particle optics (4 atoms, 588 k-points, 294-point k-mesh for the optics, 67 bands, k·p interpolation between the k-points): 34 s on 4 vCPUs (Intel Xeon)."]}}